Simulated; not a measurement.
{"formula": "Ag6SiO4(SO4)", "space_group": "I4_1/amd", "property": "phonon spectrum", "method": {"name": "harmonic phonons by finite displacements in r²SCAN", "program": "The DFT code for the forces and phonopy 4.13 for the interpolation, with our own scripts for the force constants and sums", "known_error": "In our tests on crystals that r²SCAN makes metals without moments, the entropy at 298 K was typically 2% from the measured one and at worst 13% too low (13 crystals), the highest optical frequency at Γ, without any longitudinal shift, typically 4% and at worst 14% (14), and the zone's boundary wasn't tested."}, "notes": ["The force constants are from frozen waves at 4 distinct wavevectors, on a superlattice that is at least 13 Å across. The softest waves were calculated again with more k-points.", "The electrons are smeared by 0.15 eV, which weakens any anomaly that comes from the Fermi surface.", "The sums over the modes are given whether or not the crystal survives to each temperature, and leave out anharmonicity, thermal expansion and the electrons' part.", "The k-points can move a metal's low modes far: in our tests a denser mesh raised one by half in one metal, and made a large imaginary one real in another.", "An instability that the Fermi surface causes between the calculated wavevectors could be missed, as could a weak one to a uniform strain.", "The Debye temperature is that of a Debye spectrum with the same mean frequency, and can lie far from the usual one, which rests on the sound waves.", "The dispersion's lines are in the reciprocal axes of the conventional cell, and run from Γ up to the wave that doubles the primitive cell. A point with * is interpolated, which is least sure for the lowest branches, and can make a real mode imaginary. Only the lowest and the highest modes are listed, and … stands for the rest.", "Wavevectors q are in the reciprocal axes of the conventional cell.", "The remaining notes are on the crystal's structure and ground state.", "r²SCAN puts Cu's and Ag's filled d levels too high, so such a compound's gap is typically 0.8 to 1.5 eV too narrow, and can close."], "caution": "Some of these results are doubtful; see the notes after them.", "structure": {"origin_choice": 2, "cell": {"a": 6.934, "c": 18.055}, "sites": [["Ag", "8e", 0, 0.25, 0.1095], ["Ag", "16f", 0.2067, 0, 0], ["Si", "4a", 0, 0.75, 0.125], ["S", "4b", 0, 0.25, 0.375], ["O", "16h", 0, 0.0543, 0.8237], ["O", "16h", 0, 0.0749, 0.4224]], "relaxed_in": "r²SCAN", "starting_structure": "a measured one from the Crystallography Open Database"}, "values": {"has_imaginary_modes": false, "highest_frequency_cm-1": 1094, "optical_frequencies_at_gamma_cm-1": [47, 56, 56, 61, 61, 63, 63, 66, 67, 67, 69, 72, 72, 73, 76, 78, 79, 83, 91, 91, 92, 94, 96, 96, 97, 109, 118, 118, 122, 124, 125, 128, 128, 140, 141, 141, 142, 142, 158, 161, 161, 164, 166, 166, 174, 204, 204, 211, 211, 252, 258, 314, 314, 314, 314, 320, 382, 395, 398, 412, 441, 446, 447, 458, 468, 471, 487, 504, 504, 510, 510, 588, 592, 594, 594, 595, 595, 798, 803, 852, 852, 860, 863, 863, 868, 965, 969, 1061, 1062, 1062, 1082, 1082, 1091], "frequencies_at_zone_boundary_cm-1": {"q = (0, 0, 1)": [35, 35, 40, 40, 54, 54, 55, 55, 64, 64, 67, 67, 68, 68, 71, 71, 74, 74, 74, 74, 87, 87, 91, 91, 93, 93, 101, 101, 112, 112, 123, 123, 129, 129, 134, 134, 140, 140, 143, 143, 151, 151, 159, 159, 167, 167, 168, 168, 211, 211, 211, 211, 268, 268, 295, 295, 299, 299, 353, 353, 407, 407, 446, 446, 448, 448, 462, 462, 476, 476, 495, 495, 516, 516, 592, 592, 593, 593, 597, 597, 800, 800, 852, 852, 862, 862, 872, 872, 967, 967, 1061, 1061, 1083, 1083, 1084, 1084], "q = (1/2, 0, 1/2)": [40, 44, 49, 50, 51, 52, 58, 59, 61, 64, 66, 67, 68, 70, 75, 77, 81, 81, 84, 84, 86, 90, 92, 92, 93, 96, 97, 101, 111, 115, 120, 120, 121, 124, 129, 132, 136, 138, 140, 140, 141, 154, 154, 163, 171, 183, 184, 187, 203, 208, 211, 217, 264, 272, 282, 284, 315, 336, 339, 356, 403, 411, 434, 443, 443, 447, 462, 462, 464, 468, 505, 512, 514, 517, 589, 590, 593, 595, 596, 602, 799, 802, 856, 857, 857, 863, 865, 869, 966, 968, 1060, 1061, 1072, 1080, 1089, 1094], "q = (1/2, 1/2, 0)": [48, 48, 56, 56, 58, 58, 60, 60, 64, 64, 66, 66, 72, 72, 75, 75, 83, 83, 86, 86, 86, 86, 89, 89, 92, 92, 96, 96, 107, 107, 109, 109, 112, 112, 120, 120, 127, 127, 136, 136, 145, 145, 160, 160, 162, 162, 188, 188, 223, 223, 225, 225, 272, 272, 302, 302, 316, 316, 350, 350, 406, 406, 441, 441, 451, 451, 452, 452, 467, 467, 510, 510, 512, 512, 589, 589, 597, 597, 597, 597, 800, 800, 858, 858, 861, 861, 862, 862, 967, 967, 1060, 1060, 1080, 1080, 1085, 1085]}, "dispersion_cm-1": {"(ζ, 0, 0)": {"ζ = 0": [0, 0, 0, 47, 56, 56, 61, 61, 63, 63, 66, 67, 67, 69, 72, 72, 73, 76, 78, 79, 83, 91, 91, "…", 969, 1061, 1062, 1062, 1082, 1082, 1091], "ζ = 1/2*": [38, 44, 49, 49, 51, 53, 57, 59, 64, 65, 66, 66, 67, 71, 76, "…", 1061, 1073, 1080, 1089, 1094], "ζ = 1": [35, 35, 40, 40, 54, 54, 55, 55, 64, 64, 67, 67, 68, 68, 71, 71, 74, 74, 74, 74, 87, 87, 91, 91, 93, 93, 101, 101, 112, 112, "…", 872, 872, 967, 967, 1061, 1061, 1083, 1083, 1084, 1084]}, "(ζ, ζ, 0)": {"ζ = 0": [0, 0, 0, 47, 56, 56, 61, 61, 63, 63, 66, 67, 67, 69, 72, 72, 73, 76, 78, 79, 83, 91, 91, "…", 969, 1061, 1062, 1062, 1082, 1082, 1091], "ζ = 1/4*": [28, 36, 53, 54, 55, 59, 59, 60, 61, 64, 65, 65, 69, 70, 74, "…", 1063, 1071, 1083, 1085, 1088], "ζ = 1/2": [48, 48, 56, 56, 58, 58, 60, 60, 64, 64, 67, 67, 72, 72, 75, 75, 83, 83, 86, 86, 86, 86, 89, 89, 92, 92, 96, 96, 107, 107, "…", 862, 862, 967, 967, 1060, 1060, 1080, 1080, 1085, 1085]}, "(0, 0, ζ)": {"ζ = 0": [0, 0, 0, 47, 56, 56, 61, 61, 63, 63, 66, 67, 67, 69, 72, 72, 73, 76, 78, 79, 83, 91, 91, "…", 969, 1061, 1062, 1062, 1082, 1082, 1091], "ζ = 1/2*": [19, 19, 37, 49, 52, 52, 57, 57, 62, 66, 66, 67, 67, 68, 71, 73, 73, 73, 74, 81, 85, "…", 968, 1061, 1061, 1069, 1082, 1082, 1091], "ζ = 1": [35, 35, 40, 40, 54, 54, 55, 55, 64, 64, 67, 67, 68, 68, 71, 71, 74, 74, 74, 74, 87, 87, 91, 91, 93, 93, 101, 101, 112, 112, "…", 872, 872, 967, 967, 1061, 1061, 1083, 1083, 1084, 1084]}}, "density_of_states": {"bin_width_cm-1": 100, "percent_of_modes": [28, 22, 8, 5, 10, 10, 1, 1, 7, 2, 6]}, "mean_frequency_cm-1": 347, "mean_frequency_by_element_cm-1": {"Ag": 101, "Si": 539, "S": 652, "O": 470}, "debye_temperature_of_the_mean_frequency_K": 666, "widest_gap_cm-1": 195, "branch_groups": [{"branches": 48, "range_cm-1": [0, 189], "kinetic_energy_percent": {"Ag": 71, "O": 24}}, {"branches": 4, "range_cm-1": [202, 226], "kinetic_energy_percent": {"O": 65, "Si": 24}}, {"branches": 8, "range_cm-1": [244, 382], "kinetic_energy_percent": {"O": 72, "Si": 14, "Ag": 14}}, {"branches": 10, "range_cm-1": [395, 487], "kinetic_energy_percent": {"O": 94}}, {"branches": 4, "range_cm-1": [495, 519], "kinetic_energy_percent": {"O": 83, "Si": 14}}, {"branches": 6, "range_cm-1": [587, 603], "kinetic_energy_percent": {"O": 77, "S": 22}}, {"branches": 2, "range_cm-1": [798, 803], "kinetic_energy_percent": {"O": 100}}, {"branches": 6, "range_cm-1": [852, 872], "kinetic_energy_percent": {"O": 58, "Si": 42}}, {"branches": 2, "range_cm-1": [965, 969], "kinetic_energy_percent": {"O": 100}}, {"branches": 6, "range_cm-1": [1059, 1094], "kinetic_energy_percent": {"O": 56, "S": 44}}], "zero_point_energy_meV_per_atom": 64.6, "vibrational_free_energy_meV_per_atom": {"50 K": 64, "100 K": 60, "200 K": 44, "298 K": 20, "600 K": -90, "1000 K": -291}, "vibrational_entropy_J_per_K_mol_atoms": {"50 K": 4.0, "100 K": 10.4, "200 K": 20.1, "298 K": 27.2, "600 K": 41.9, "1000 K": 53.9}, "isochoric_heat_capacity_J_per_K_mol_atoms": {"50 K": 6.8, "100 K": 11.6, "200 K": 16.3, "298 K": 19.1, "600 K": 22.8, "1000 K": 24.1}, "isochoric_specific_heat_at_298_K_J_per_g_K": 0.366, "mean_on_site_force_constant_N_per_m": {"Ag": 90, "Si": 625, "S": 1121, "O": 292}, "rms_displacement_along_one_axis_at_298_K_Å": {"Ag": 0.113, "Si": 0.085, "S": 0.091, "O": 0.117}, "rms_displacement_along_one_axis_at_0_K_Å": {"Ag": 0.044, "Si": 0.044, "S": 0.044, "O": 0.063}, "rms_displacement_by_axis_at_298_K_Å": {"Ag": {"c": 0.112, "perpendicular to c": 0.114}, "Si": {"c": 0.085, "perpendicular to c": 0.085}, "S": {"c": 0.095, "perpendicular to c": 0.09}, "O": {"c": 0.122, "perpendicular to c": 0.115}}}, "ground_state": {"method": "r²SCAN", "program": "dft", "energy_above_hull_meV_per_atom": 0, "magnetic_order": "none"}, "notes_on_the_results": {"notes": ["The zone's boundary is listed only where a wave doubles the cell. The softest mode there has 77% of its kinetic energy on Ag and 17% on O, and moves the atoms mostly perpendicular to c.", "It's calculated as a metal, without LO–TO splitting, so if the real crystal has a gap, the top of each band of modes may be too low."]}, "run_times": {"this_property": ["r²SCAN single point, 77 runs: from 20 s (32 atoms, 128 k-points) to 7.1 min (64 atoms, 64 k-points) on 16 vCPUs, summing to 3.7 h.", "phonopy, phonon spectrum and thermal properties from given force constants (32 atoms): 3 s on 4 vCPUs (AMD EPYC).", "phonopy, phonon density of states from given force constants (32 atoms): 2 s on 4 vCPUs (AMD EPYC).", "phonopy, phonon dispersion from given force constants (32 atoms): 2 s on 4 vCPUs (AMD EPYC).", "Together these used 59 vCPU-hours."]}}